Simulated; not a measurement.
{"formula": "Y5IrPd2", "space_group": "Pbam", "property": "plasma frequency and Fermi velocity", "method": {"name": "r²SCAN", "program": "The DFT code and BoltzTraP2 26.3.1", "known_error": "In our tests on 28 metals, its plasma frequencies missed the measured ones by 13% in the median and were mostly too high, most of all in the magnets Fe and FeSn, at 1.7 and 2.6 times the measured."}, "notes": ["BoltzTraP2 interpolated the bands from 648 irreducible k-points. The sums over the Fermi surface are at 300 K, without spin–orbit coupling. The plasma frequency is Drude's, unscreened. All electrons are taken to have one mean free path λ, which isn't calculated. Correlations that make electrons heavier are left out."], "values": {"plasma_frequency_eV": 2.56, "rms_fermi_velocity_1e5_m_per_s": 2.94, "resistivity_times_mean_free_path_1e-16_ohm_m2": 24.1, "lowest_plasma_frequency_eV": 1.92, "highest_plasma_frequency_eV": 3.32, "resistivity_times_mean_free_path_along_best_axis_1e-16_ohm_m2": 15.1, "resistivity_times_mean_free_path_along_worst_axis_1e-16_ohm_m2": 39.1}, "structure": {"cell": {"a": 7.799, "b": 11.981, "c": 4.284}, "sites": [["Y", "2a", 0, 0, 0], ["Y", "4g", 0.1615, 0.2992, 0], ["Y", "4h", 0.1773, 0.5881, 0.5], ["Ir", "2c", 0, 0.5, 0], ["Pd", "4h", 0.0458, 0.8301, 0.5]], "relaxed_in": "r²SCAN", "starting_structure": "a calculated one from the Alexandria database"}, "ground_state": {"method": "r²SCAN", "program": "dft", "energy_above_hull_meV_per_atom": 38, "magnetic_order": "none"}, "notes_on_the_results": {"notes": ["The plasma frequency is 3.32 eV along c, 2.21 along b and 1.92 along a, with a root mean square of 2.56. On their own k-mesh, these sums have 0.72 states per eV and atom at the Fermi level.", "The resistivity times λ is 15.1 × 10⁻¹⁶ Ω m² along c, 30.4 along b and 39.1 along a, with a harmonic mean of 24.1."]}, "run_times": {"this_property": ["r²SCAN single point with band energies, 7 runs (16 atoms, 112 k-points): from 22 s (bands at 108 k-points) to 69 s (bands at 648 k-points) on 16 vCPUs, summing to 4.7 min.", "BoltzTraP2, band interpolation and Boltzmann transport, 4 runs (16 atoms): from 4 s (10 bands, 45 irreducible k-points) to 7 s (12 bands, 648 irreducible k-points) on 4 vCPUs (AMD EPYC), summing to 20 s.", "Together these used 77 vCPU-minutes."]}}